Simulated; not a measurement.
{"formula": "Gd7Rh3", "space_group": "P6_3mc", "property": "magnetic ground state among collinear orders", "method": {"name": "r²SCAN", "program": "dft", "known_error": "On compounds whose moments are Gd's in our tests, it told rightly whether a magnet has a net moment or is an antiferromagnet in 74 of 88, and gave a net moment to 14 of the 68 antiferromagnets. Its competing phases and elements may have used any of our builds. Put on one zero, their energies agreed within 0.13 meV per atom in nine of ten, but about one magnetic run in fifty ended in another state."}, "notes": ["The moments are spins alone, and a site's is that within a sphere whose radius is about 0.4 of its atom's shortest bond.", "A label such as Gd1 counts that element's sites, in the structure's order.", "The polarisation is averaged over about 0.1 eV.", "r²SCAN can choose the wrong magnetic order in a metal."], "caution": "Some of these results are doubtful; see the notes after them.", "values": {"magnetic_order": "ferromagnetic", "kind_of_order_is_decided_in_this_method": true, "net_moment_μB_per_formula_unit": 53.64, "magnetisation_T": 2.37, "site_moments_μB": {"Gd1": 7.24, "Gd2": 7.19, "Gd3": 7.22, "Rh": -0.14}, "spin_polarisation_at_fermi_level_percent": 49, "list_of_orders": [{"order": "parallel spins", "energy_meV_per_magnetic_atom": 0}, {"order": "spins opposed in none of the Gd3–Gd3 pairs at 3.39 Å, 1/3 of the Gd1–Gd3 pairs at 3.51 Å and 1/3 of the Gd2–Gd3 pairs at 3.62 Å", "energy_meV_per_magnetic_atom": 25}, {"order": "spins opposed in none of the Gd3–Gd3 pairs at 3.39 Å, all of the Gd1–Gd3 pairs at 3.51 Å and none of the Gd2–Gd3 pairs at 3.62 Å", "energy_meV_per_magnetic_atom": 27}, {"order": "spins opposed in all of the Gd3–Gd3 pairs at 3.39 Å, all of the Gd1–Gd3 pairs at 3.51 Å and none of the Gd2–Gd3 pairs at 3.62 Å", "energy_meV_per_magnetic_atom": 46}]}, "structure": {"cell": {"a": 9.865, "c": 6.255}, "sites": [["Gd", "2b", "1/3", "2/3", 0], ["Gd", "6c", 0.1284, 0.8716, 0.2152], ["Gd", "6c", 0.4614, 0.5386, 0.5249], ["Rh", "6c", 0.188, 0.812, 0.7683]], "relaxed_in": "r²SCAN", "starting_structure": "a calculated one from the Open Quantum Materials Database"}, "ground_state": {"method": "r²SCAN", "program": "dft", "energy_above_hull_meV_per_atom": 0}, "notes_on_the_results": {"notes": ["By their coarse meshes of k-points, the list's energies can be several meV off.", "This is the lowest state found from nine collinear starts. The list's distances and energies, per Gd, are from rougher runs with fewer k-points, on the structure relaxed from parallel spins. With the two compared states relaxed and with the full k-points, the best other state lies 19.4 meV per Gd higher. The list leaves out further states, from +35 up."]}}